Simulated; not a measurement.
{"formula": "Cs3Bi2I6Cl3", "space_group": "P-3m1", "property": "an insulator's gap by self-consistent GW, the same whatever the starting functional", "method": {"name": "QSGW, starting from the crystal as relaxed in r²SCAN+rVV10", "program": "VASP 6.6.1; our DFT code", "as_run": ["QSGW, by VASP on top of our DFT code's G₀W₀, on the structure that r²SCAN+rVV10 relaxed in our DFT code, without spin–orbit coupling or phonons. Starting from HSE06, the levels and orbitals are iterated in both G and the screening."], "by_quantity": ["band gap, least direct gap: QSGW"], "in_general": "Quasiparticle self-consistent GW iterates the levels and orbitals until they reproduce themselves, so it doesn't depend on the starting functional. Its screening lacks the attraction between electrons and holes and is too weak, so its gaps were 0.55 eV wider than measured ones on average over 154 crystals (Großmann and colleagues, 2025). Spin–orbit coupling and phonons, which both narrow gaps, are left out. Our DFT code calculates the first step and VASP the further cycles. Our own scripts extrapolate the first step in plane waves and k-points, add the cycles' change, corrected for their coarse mesh, and interpolate onto denser bands."}, "notes": ["QSGW, by VASP on top of our DFT code's G₀W₀, on the structure that r²SCAN+rVV10 relaxed in our DFT code, without spin–orbit coupling or phonons. Starting from HSE06, the levels and orbitals are iterated in both G and the screening."], "structure": {"cell": {"a": 8.231, "c": 9.941}, "sites": [["Cs", "1a", 0, 0, 0], ["Cs", "2d", "1/3", "2/3", 0.3148], ["Bi", "2d", "1/3", "2/3", 0.8353], ["I", "6i", 0.163, 0.837, 0.67], ["Cl", "3e", 0.5, 0, 0]], "relaxed_in": "r²SCAN+rVV10", "starting_structure": "a calculated one, made by putting other elements into a structure from the Materials Project or the Crystallography Open Database and relaxing it with the learned potential PET-OMat"}, "values": {"band_gap_by_QSGW_in_eV": 3.96, "least_direct_gap_by_QSGW_in_eV": 4.04}, "notes_on_the_results": {"notes": ["Band gap by QSGW: 3.96 eV, indirect, from a point near k = (0.18, 0.01, 0) to Γ. At their nearest, the two edges' k-points lie 0.17 Å⁻¹ apart. The least direct gap is 4.04 eV, at Γ. Here k is in the reciprocal axes of the conventional cell.", "Between the two edge states HSE06 gives a gap of 2.61 eV, one step of GW from it gives 3.56 and QSGW gives 3.96.", "Spin–orbit coupling narrows r²SCAN's gap by 0.72 eV, which isn't included."], "on_the_method": {"caveats": ["The numerical error is about ±0.17 eV, its largest part from the cycles' k-mesh."], "uncertainty_of_the_calculation": {"band gap": "0.17 eV"}}}, "run_times": {"this_calculation": ["Our DFT code, G₀W₀@HSE06 quasiparticle energies with their ground state (14 atoms, 2×2×2 k-mesh, 1,414 bands, 100 eV screening cutoff): 50 s on 16 vCPUs (AMD EPYC).", "Our DFT code, G₀W₀@HSE06 quasiparticle energies with their ground state (14 atoms, 18 k-points, 1,414 bands, 100 eV screening cutoff): 67 s on 60 vCPUs (AMD EPYC).", "Our DFT code, G₀W₀@r²SCAN quasiparticle energies with their ground state, 2 runs (14 atoms, 1 k-point): 14 s (1,414 bands, 100 eV screening cutoff) and 54 s (1,523 bands, 105 eV screening cutoff) on 4 vCPUs (AMD EPYC).", "Our DFT code, G₀W₀@r²SCAN quasiparticle energies with their ground state (14 atoms, 1 k-point, 2,905 bands, 165 eV screening cutoff): 55 s on 16 vCPUs (AMD EPYC).", "Our DFT code, G₀W₀@r²SCAN quasiparticle energies with their ground state (14 atoms, 1 k-point, 5,650 bands, 260 eV screening cutoff): 1.9 min on 60 vCPUs (AMD EPYC).", "Our DFT code, r²SCAN+rVV10 single point with band energies (14 atoms, 18 k-points, bands at 4 k-points): 8 s on 4 vCPUs (AMD EPYC).", "Our DFT code, r²SCAN single point, 2 runs (14 atoms): 7 s (18 k-points) and 14 s (100 k-points) on 4 vCPUs (AMD EPYC).", "Our DFT code, r²SCAN single point with band energies (14 atoms, 18 k-points, bands at 50 k-points): 16 s on 16 vCPUs (Intel Xeon).", "Our DFT code, r²SCAN single point with band energies, 3 runs (14 atoms, 18 k-points): from 7 s (bands at 1 k-point) to 15 s (bands at 19 k-points) on 4 vCPUs (AMD EPYC), summing to 35 s.", "Our DFT code, r²SCAN+SOC single point with band energies (14 atoms, 18 k-points, with a search for the band edges over many further k-points): 19 s on 16 vCPUs (AMD EPYC)."]}}